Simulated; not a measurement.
{"formula": "MgMnB14", "space_group": "Imma", "property": "electric field gradients and quadrupole couplings", "method": {"name": "r²SCAN", "program": "dft", "known_error": "In our tests on 74 crystals, none a known magnet or with a U, 83 quadrupole couplings lay typically 10% from the measured ones, but small ones can be far off, and in four salts with nearly degenerate d orbitals Fe's Mössbauer splittings were mostly 1.6 to 3 times too large."}, "notes": ["The gradients are for atoms at rest. Vzz is the tensor's principal value of largest size. A coupling is the size of eQVzz/h, for the isotope's tabulated quadrupole moment Q (Stone, IAEA, INDC(NDS)-0833, 2021). A site's number counts its element's sites in the structure's order.", "The gradients are those of the magnetic state, whose order, uneven filling of the orbitals or slight distortion can give a site a gradient or an asymmetry that the structure's symmetry forbids. Where it makes a site's atoms differ, the largest is given. An NQR line leaves out the hyperfine field of that order, which would split it.", "The remaining notes are on the crystal's structure and ground state.", "r²SCAN can choose the wrong magnetic order, or give one to a crystal that really has none."], "caution": "Some of these results are doubtful; see the notes after them.", "structure": {"cell": {"a": 5.924, "b": 10.414, "c": 8.118}, "sites": [["Mg", "4e", 0, 0.25, 0.637], ["Mn", "4c", 0.25, 0.25, 0.25], ["B", "8h", 0, 0.0833, 0.1745], ["B", "8h", 0, 0.1408, 0.3818], ["B", "8h", 0, 0.1665, 0.973], ["B", "16j", 0.1571, 0.0642, 0.8369], ["B", "16j", 0.2469, 0.0789, 0.0454]], "relaxed_in": "r²SCAN", "starting_structure": "a calculated one from the Alexandria database"}, "values": {"sites": {"Mg": {"Vzz_1e21_V_per_m2": 1.62, "asymmetry": 0.7, "isotope": "25Mg", "quadrupole_coupling_size_MHz": 7.77, "highest_NQR_line_MHz": 2.16}, "Mn": {"Vzz_1e21_V_per_m2": 9.03, "asymmetry": 0.88, "isotope": "55Mn", "quadrupole_coupling_size_MHz": 72.0, "highest_NQR_line_MHz": 19.4}, "B1": {"Vzz_1e21_V_per_m2": -0.69, "asymmetry": 0.6, "Vzz_axis": "towards a neighbouring B", "isotope": "11B", "quadrupole_coupling_size_MHz": 0.673, "highest_NQR_line_MHz": 0.356}, "B2": {"Vzz_1e21_V_per_m2": 1.28, "asymmetry": 0.4, "Vzz_axis": "at 71° to its shortest bond (to B)", "isotope": "11B", "quadrupole_coupling_size_MHz": 1.26, "highest_NQR_line_MHz": 0.644}, "B3": {"Vzz_1e21_V_per_m2": -1.24, "asymmetry": 0.2, "Vzz_axis": "along b (towards a neighbouring B)", "isotope": "11B", "quadrupole_coupling_size_MHz": 1.22, "highest_NQR_line_MHz": 0.612}, "B4": {"Vzz_1e21_V_per_m2": -0.75, "asymmetry": 0.41, "Vzz_axis": "towards a neighbouring B", "isotope": "11B", "quadrupole_coupling_size_MHz": 0.736, "highest_NQR_line_MHz": 0.379}, "B5": {"Vzz_1e21_V_per_m2": -1.0, "asymmetry": 0.5, "Vzz_axis": "towards a neighbouring B", "isotope": "11B", "quadrupole_coupling_size_MHz": 0.981, "highest_NQR_line_MHz": 0.51}}}, "ground_state": {"method": "r²SCAN", "program": "dft", "energy_above_hull_meV_per_atom": 32, "magnetic_order": "antiferromagnetic"}, "notes_on_the_results": {"notes": ["By Löwdin's projections, B2's p orbital along the axis of Vzz holds 0.80 electrons, and the two across it 0.98 each on average; B3's p orbital along the axis of Vzz holds 0.93 electrons, and the two across it 0.77 each on average; B5's p orbital along the axis of Vzz holds 0.90 electrons, and the two across it 0.76 each on average. These counts move charge from anions to cations, so they compare only between sites with like neighbours, and to about 0.03 electron. In our tests an imbalance of under 0.2 electron followed the gradient poorly.", "Where the asymmetry is near 1, Vzz's sign and axis say little.", "The remaining notes are on the crystal's structure and ground state.", "Calculated moments can open a gap as narrow as this crystal's in one that is really a metal, as r²SCAN's do in TaSe₂, though a real gap may also be wider."]}, "run_times": {"this_property": ["r²SCAN single point with electric field gradients (32 atoms, 160 k-points, spin-polarised): 28 s on 16 vCPUs (Intel Xeon).", "r²SCAN single point (32 atoms, 160 k-points, spin-polarised): 60 s on 16 vCPUs (Intel Xeon).", "Together these used 23 vCPU-minutes."]}}